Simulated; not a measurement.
{"formula": "K2Ga4O7", "space_group": "P-31m", "property": "spin–orbit splittings at the band edges", "method": {"name": "r²SCAN with spin–orbit coupling", "program": "dft", "known_error": "In our tests on 11 semiconductors with no atom heavier than tellurium, r²SCAN's split-off energies were typically 5% under the measured ones (in Carrier and Wei, arXiv:cond-mat/0403409), while its gaps are usually too narrow, and its spin splittings have had only one test against measurement (Sakano et al., arXiv:1205.3005)."}, "notes": ["The bands, and so the gap, were made self-consistent with spin–orbit coupling, with no atom moved.", "The crystal has an inversion, which with time reversal keeps every level twofold, so no band's spins are split.", "Coordinates of k are in the reciprocal axes of the conventional cell.", "The remaining notes are on the crystal's structure and ground state.", "The gap in r²SCAN is typically 20 to 30% too narrow, by our tests."], "values": {"r²SCAN_gap_without_the_coupling_eV": 3.83, "r²SCAN_gap_with_the_coupling_eV": 3.83, "valence_top_at": "near k = (0.21, −0.1, 0.07)", "conduction_bottom_at": "Γ", "valence_spin_splitting_meV": 0, "valence_spin_splitting_coefficient_α_eV_Å": 0, "conduction_spin_splitting_meV": 0, "conduction_spin_splitting_coefficient_α_eV_Å": 0}, "structure": {"cell": {"a": 5.122, "c": 6.801}, "sites": [["K", "2c", "1/3", "2/3", 0], ["Ga", "2d", "1/3", "2/3", 0.5], ["Ga", "2e", 0, 0, 0.2709], ["O", "1a", 0, 0, 0], ["O", "6k", 0.352, 0, 0.337]], "relaxed_in": "r²SCAN", "starting_structure": "a calculated one, made by putting other elements into a structure from the Materials Project or the Crystallography Open Database and relaxing it with the learned potential PET-OMat"}, "ground_state": {"method": "r²SCAN", "program": "dft", "energy_above_hull_meV_per_atom": 0, "magnetic_order": "none"}, "notes_on_the_results": {"notes": ["Without the coupling, neither edge is a threefold level that lies clear of the other bands, so no split-off energy is given."]}, "run_times": {"this_property": ["r²SCAN+SOC single point with band energies (13 atoms, 81 k-points, with a search for the band edges over many further k-points): 16 s on 16 vCPUs (Intel Xeon)."]}}